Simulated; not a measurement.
{"formula": "SrMgSn2Cl8", "space_group": "P2/m", "property": "spin–orbit splittings at the band edges", "method": {"name": "r²SCAN with spin–orbit coupling", "program": "dft", "known_error": "In our tests on 11 semiconductors with no atom heavier than tellurium, r²SCAN's split-off energies were typically 5% under the measured ones (in Carrier and Wei, arXiv:cond-mat/0403409), while its gaps are usually too narrow, and its spin splittings have had only one test against measurement (Sakano et al., arXiv:1205.3005)."}, "notes": ["The bands, and so the gap, were made self-consistent with spin–orbit coupling, with no atom moved.", "The crystal has an inversion, which with time reversal keeps every level twofold, so no band's spins are split.", "Coordinates of k are in the reciprocal axes of the conventional cell.", "The remaining notes are on the crystal's structure and ground state.", "The gap of a halide in r²SCAN+rVV10 is typically 25 to 35% too narrow, by our tests."], "structure": {"cell": {"a": 6.26, "b": 8.306, "c": 6.488, "beta": 90.41}, "sites": [["Sr", "1a", 0, 0, 0], ["Mg", "1b", 0, 0.5, 0], ["Sn", "2l", 0.5, 0.2649, 0.5], ["Cl", "2m", 0.2573, 0, 0.6377], ["Cl", "2n", 0.2249, 0.5, 0.677], ["Cl", "4o", 0.2338, 0.2789, 0.144]], "relaxed_in": "r²SCAN+rVV10", "starting_structure": "a calculated one from the Alexandria database"}, "values": {"r²SCAN_gap_without_the_coupling_eV": 3.28, "r²SCAN_gap_with_the_coupling_eV": 3.2, "valence_top_at": "zone-boundary point k = (0.5, 0, 0)", "conduction_bottom_at": "zone-boundary point k = (0.5, 0, 0)", "valence_spin_splitting_meV": 0, "valence_spin_splitting_coefficient_α_eV_Å": 0, "conduction_spin_splitting_meV": 0, "conduction_spin_splitting_coefficient_α_eV_Å": 0}, "ground_state": {"method": "r²SCAN+rVV10", "program": "dft", "energy_above_hull_meV_per_atom": 84, "magnetic_order": "none"}, "notes_on_the_results": {"notes": ["Without the coupling, neither edge is a threefold level that lies clear of the other bands, so no split-off energy is given."]}, "run_times": {"this_property": ["r²SCAN single point, 2 runs (12 atoms): 14 s (36 k-points) and 22 s (108 k-points) on 4 vCPUs (Intel Xeon).", "r²SCAN single point with band energies (12 atoms, 36 k-points, bands at 90 k-points): 14 s on 16 vCPUs (Intel Xeon).", "r²SCAN single point with band energies, 2 runs (12 atoms, 36 k-points): 19 s (bands at 17 k-points) and 28 s (bands at 20 k-points) on 4 vCPUs (Intel Xeon).", "r²SCAN+SOC single point with band energies (12 atoms, 36 k-points, with a search for the band edges over many further k-points): 30 s on 16 vCPUs (Intel Xeon).", "Together these used 17 vCPU-minutes."]}}